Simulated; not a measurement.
{"material": "amorphous SiO₂/largely crystalline HfO₂ with an oxide layer of 50% Al and 50% Na", "family": "dipole layers between amorphous silica and largely crystalline hafnia", "design": {"dopant": "Na", "codopant": "Al", "share": 50}, "added_cations_1e14_per_cm2": {"Al": 3.63, "Na": 3.63}, "method": "Learned potentials made this structure. NEP89 quenched the two films, and PET-MAD relaxed them, and then, with every mass set to 25 u, melted the middle of the stack at 5000 K, held it at 3200 K for 4.5 ps, cooled it to 1400 K in 9 ps and then to 100 K, and relaxed it. r²SCAN at 500 eV (PAW, Γ point, dipole correction) then relaxed it for up to 12 steps, towards 0.12 eV/Å. Atoms tagged 0 stayed where the potentials put them, and those tagged 2 moved as one body. The undoped stacks' and crystalline oxides' values were calculated beforehand in the DFT code, with the same PAW files. A threshold shift is the vacuum step of a blank, which is the same stack with a layer of HfO₂, less this stack's.", "check_against_measurements": "This method missed its check: for six elements, differences between mean shifts were 0.32 V off, where 0.25 was allowed and predicting no change gives 0.44. That supports a large change's direction, and not its size. The other quantities are unchecked. Measured with Al alone, in other stacks: +40 mV for each 10¹⁴/cm² (Suarez-Segovia et al., IEEE Electron Device Letters), and +0.12 V for 0.56 nm of its oxide (Zheng et al., IEEE Transactions on Electron Devices, 2022). No measured shift was compared for Na.", "limits": "There is no silicon channel, gate metal or fixed charge, and the layer was put at the interface by hand. The potentials have no explicit long-range electrostatics. PET-MAD's energies favour large dipoles more than r²SCAN's do, so it probably exaggerates differences between layers. The slab's free faces can set its gap. The melt's height is fixed by an assumed volume for each oxide, which the added thickness mostly repeats.", "note": "This is one small glass. Its step scatters from glass to glass by 0.6 to 1.2 V, depending on the layer, so only the mean of many is a prediction. A state's shares are as the DFT code divides it among the atoms, and another division would give other shares.", "zero_of_the_shifts": "The blank only adds HfO₂ to HfO₂, which should shift nothing, yet its vacuum step lies 0.26 ± 0.05 V from that of the stack with no layer, for an unknown cause. So the zero of these shifts is unsure by about that much, and those from the blank were mostly more negative than the measured ones.", "threshold_shift_of_all_cells_V": {"mean": -0.811, "standard_error": 0.077, "cells": 125, "mean_from_the_stack_with_no_layer": -0.545}, "r2SCAN": {"vacuum_step_hafnia_less_silica_eV": 0.105, "slab_gap_eV": 3.824, "highest_filled_state_shares": {"O": 0.93, "Si": 0.0, "Hf": 0.07, "Na": 0.0, "Al": 0.0}, "lowest_empty_state_shares": {"O": 0.69, "Si": 0.23, "Hf": 0.01, "Na": 0.06, "Al": 0.01}, "threshold_shift_V": -1.444, "largest_force_left_eV_per_angstrom": 0.088, "dopants": {"Al": {"effective_coordination_number": 4.18, "oxygen_bond_angstrom": 1.777, "share_of_its_oxygens_on_Si": 0.56, "share_of_its_oxygens_on_Hf": 0.62}, "Na": {"effective_coordination_number": 3.87, "oxygen_bond_angstrom": 2.363, "share_of_its_oxygens_on_Si": 0.67, "share_of_its_oxygens_on_Hf": 0.33}}, "Si_O_Si_bridges": 41, "oxygens_on_one_Si": 14, "O_O_bonds": 0}, "structure_from_the_learned_potentials": {"cell_angstrom": [10.5, 10.5, 29.0], "elements": "O Si O O O O Si O O O Si O O O Si O O Si O Si O Si O O O Si O Si Si O Si Si O O O O Si O O O O O Si O O O O O Si Si Si Si O O O O O O O O Si O O Si Si Si O O Si O Si O Hf O O O Hf Hf Hf O O O Hf Hf O O O Hf Hf O O Hf O O O O Hf O O Hf Hf Hf O O O O O O Hf O Hf O O O O O Hf O Hf Hf O Hf O Hf O O O O O O Hf O Hf O O O O O Hf Hf O O O O Na Al Al Al O Al O Na Na O O O O Na O O", "tags": "1010111101100101101110101000101111011100001000010010101001000001011011002222222111221221121211111221122211222111212121212121212122112212121112111111111111111111", "positions_angstrom": [[6.438, 0.731, 13.845], [9.276, 6.598, 9.057], [1.369, 10.1, 10.553], [2.996, 5.014, 5.34], [5.174, 2.717, 13.086], [9.048, 7.842, 12.073], [9.199, 3.895, 12.854], [9.917, 10.281, 12.429], [1.563, 6.036, 7.071], [8.588, 6.083, 10.396], [0.174, 0.535, 11.172], [9.256, 2.443, 7.625], [2.486, 1.594, 9.065], [7.731, 9.122, 13.784], [8.118, 1.306, 7.514], [6.848, 1.798, 11.334], [4.151, 7.466, 11.078], [5.619, 5.34, 8.611], [3.786, 0.781, 11.296], [2.833, 0.372, 10.132], [7.946, 2.919, 13.28], [3.418, 9.474, 7.594], [4.485, 2.772, 20.009], [8.483, 7.932, 8.539], [3.491, 1.131, 14.718], [4.455, 5.193, 6.043], [5.246, 6.572, 5.681], [1.819, 4.564, 6.408], [6.858, 10.017, 14.852], [4.248, 5.209, 7.701], [4.005, 2.565, 14.223], [0.702, 3.404, 10.568], [1.715, 6.083, 13.055], [9.77, 3.772, 11.312], [0.328, 7.123, 9.004], [6.553, 6.75, 11.977], [8.57, 9.327, 12.419], [1.976, 4.291, 10.965], [0.644, 3.569, 8.912], [4.739, 2.2, 7.757], [10.146, 8.079, 6.63], [4.772, 8.794, 7.019], [8.144, 6.501, 11.89], [6.522, 4.073, 8.092], [7.016, 1.912, 6.48], [3.622, 9.763, 9.197], [6.17, 6.789, 8.139], [7.587, 9.898, 11.191], [5.922, 2.996, 7.001], [5.887, 7.631, 6.766], [7.793, 0.849, 10.411], [8.675, 8.676, 7.113], [0.95, 1.941, 11.303], [8.685, 10.321, 7.162], [9.404, 0.928, 10.23], [0.257, 4.085, 6.305], [2.465, 3.141, 6.929], [8.603, 5.398, 12.956], [2.119, 8.528, 7.448], [7.323, 1.287, 8.928], [10.026, 3.853, 7.758], [3.101, 0.407, 6.861], [5.366, 3.873, 5.741], [5.054, 6.243, 11.458], [0.922, 7.451, 7.51], [6.638, 2.047, 12.944], [4.354, 5.197, 12.466], [9.201, 5.213, 8.158], [1.818, 6.375, 14.627], [5.405, 5.199, 10.18], [3.167, 1.871, 7.609], [7.318, 8.254, 6.276], [9.987, 2.78, 22.13], [8.632, 9.784, 23.591], [3.381, 6.28, 23.6], [8.631, 6.279, 23.592], [9.999, 6.279, 22.123], [7.33, 4.527, 23.229], [9.999, 9.781, 22.122], [2.888, 5.928, 17.87], [2.766, 9.115, 16.176], [7.742, 5.997, 18.512], [2.085, 8.029, 23.23], [7.336, 8.03, 23.222], [1.705, 0.762, 18.31], [8.573, 1.044, 21.64], [6.182, 2.782, 23.658], [0.492, 2.58, 18.084], [5.876, 6.496, 18.292], [3.323, 4.522, 21.649], [0.632, 7.225, 15.243], [2.077, 1.032, 23.237], [10.037, 4.252, 17.818], [9.394, 9.84, 20.007], [9.74, 6.387, 20.036], [4.982, 4.613, 18.014], [2.476, 0.591, 16.37], [0.929, 2.78, 23.66], [5.852, 4.527, 21.845], [5.479, 9.819, 18.302], [3.383, 4.634, 19.511], [4.747, 6.28, 22.128], [0.603, 4.527, 21.847], [6.191, 6.285, 23.65], [0.446, 10.24, 16.068], [10.015, 2.71, 19.989], [3.336, 8.032, 21.646], [5.851, 1.034, 21.846], [4.735, 2.781, 22.137], [6.843, 0.606, 18.68], [2.908, 7.587, 19.525], [4.724, 6.337, 19.985], [6.192, 9.778, 23.652], [7.839, 0.076, 15.961], [5.862, 8.031, 21.834], [9.393, 8.686, 17.475], [7.33, 1.033, 23.229], [7.546, 3.1, 19.345], [4.746, 9.782, 22.13], [8.778, 8.043, 19.38], [3.373, 2.783, 23.618], [3.246, 1.269, 19.52], [8.574, 4.521, 21.641], [8.882, 4.577, 19.384], [0.94, 6.283, 23.654], [4.383, 8.107, 17.895], [3.381, 9.783, 23.602], [4.172, 0.84, 17.658], [0.603, 1.034, 21.846], [3.322, 1.044, 21.651], [3.926, 5.178, 16.321], [3.331, 6.885, 15.048], [2.078, 4.527, 23.236], [8.624, 2.782, 23.609], [2.173, 3.098, 19.076], [0.614, 8.031, 21.837], [2.076, 6.031, 20.197], [8.587, 8.032, 21.636], [8.415, 1.306, 19.594], [0.85, 8.42, 16.799], [4.318, 9.922, 19.931], [0.939, 9.777, 23.653], [5.417, 6.56, 16.285], [1.364, 8.371, 18.676], [5.909, 2.618, 17.885], [1.27, 3.441, 14.792], [4.301, 8.086, 16.02], [9.315, 10.364, 16.79], [1.912, 4.94, 15.447], [2.695, 4.758, 12.451], [6.805, 8.343, 18.919], [1.907, 7.657, 11.007], [4.619, 2.838, 10.706], [10.345, 3.593, 13.904], [4.446, 3.415, 15.522], [1.341, 2.366, 16.152], [9.456, 1.242, 17.841], [5.123, 9.43, 11.335], [5.599, 9.295, 15.616], [2.644, 3.305, 13.568]]}, "structure_after_r2SCAN": {"cell_angstrom": [10.5, 10.5, 29.0], "elements": "O Si O O O O Si O O O Si O O O Si O O Si O Si O Si O O O Si O Si Si O Si Si O O O O Si O O O O O Si O O O O O Si Si Si Si O O O O O O O O Si O O Si Si Si O O Si O Si O Hf O O O Hf Hf Hf O O O Hf Hf O O O Hf Hf O O Hf O O O O Hf O O Hf Hf Hf O O O O O O Hf O Hf O O O O O Hf O Hf Hf O Hf O Hf O O O O O O Hf O Hf O O O O O Hf Hf O O O O Na Al Al Al O Al O Na Na O O O O Na O O", "tags": "1010111101100101101110101000101111011100001000010010101001000001011011002222222111221221121211111221122211222111212121212121212122112212121112111111111111111111", "positions_angstrom": [[6.813, 1.166, 13.8], [9.276, 6.598, 9.057], [1.465, 10.261, 10.643], [2.996, 5.014, 5.34], [5.525, 3.179, 13.016], [9.105, 8.152, 11.984], [9.488, 4.328, 12.929], [10.02, 10.582, 12.453], [1.563, 6.036, 7.071], [8.638, 6.184, 10.437], [0.289, 0.764, 11.178], [9.256, 2.443, 7.625], [2.486, 1.594, 9.065], [7.962, 9.461, 13.887], [8.118, 1.306, 7.514], [7.18, 2.213, 11.307], [4.292, 7.62, 10.821], [5.619, 5.34, 8.611], [3.965, 0.871, 11.22], [2.935, 0.43, 10.136], [8.309, 3.278, 13.34], [3.418, 9.474, 7.594], [5.074, 3.659, 19.968], [8.483, 7.932, 8.539], [3.983, 1.787, 14.776], [4.455, 5.193, 6.043], [5.246, 6.572, 5.681], [1.819, 4.564, 6.408], [7.334, 10.597, 14.905], [4.248, 5.209, 7.701], [4.383, 3.219, 14.206], [0.837, 3.626, 10.579], [2.046, 6.641, 12.967], [9.991, 4.116, 11.375], [0.328, 7.123, 9.004], [6.653, 7.04, 11.892], [8.689, 9.623, 12.462], [2.112, 4.547, 10.928], [0.644, 3.569, 8.912], [4.739, 2.2, 7.757], [10.146, 8.079, 6.63], [4.772, 8.794, 7.019], [8.241, 6.784, 11.879], [6.522, 4.073, 8.092], [7.016, 1.912, 6.48], [3.622, 9.763, 9.197], [6.17, 6.789, 8.139], [7.658, 10.205, 11.28], [5.922, 2.996, 7.001], [5.887, 7.631, 6.766], [7.927, 1.084, 10.42], [8.675, 8.676, 7.113], [1.062, 2.168, 11.316], [8.685, 10.321, 7.162], [9.537, 1.097, 10.174], [0.257, 4.085, 6.305], [2.465, 3.141, 6.929], [8.755, 5.773, 13.004], [2.119, 8.528, 7.448], [7.323, 1.287, 8.928], [10.026, 3.853, 7.758], [3.101, 0.407, 6.861], [5.366, 3.873, 5.741], [5.196, 6.459, 11.353], [0.922, 7.451, 7.51], [6.981, 2.484, 12.92], [4.512, 5.544, 12.466], [9.201, 5.213, 8.158], [2.29, 7.069, 14.516], [5.508, 5.264, 10.191], [3.167, 1.871, 7.609], [7.318, 8.254, 6.276], [10.592, 3.672, 22.088], [9.237, 10.676, 23.548], [3.986, 7.172, 23.558], [9.236, 7.172, 23.55], [10.604, 7.171, 22.081], [7.935, 5.419, 23.187], [10.604, 10.673, 22.08], [3.376, 6.729, 17.746], [3.258, 9.838, 16.167], [8.268, 6.797, 18.466], [2.69, 8.922, 23.188], [7.942, 8.922, 23.18], [2.256, 1.587, 18.378], [9.178, 1.936, 21.598], [6.787, 3.674, 23.616], [1.051, 3.402, 18.111], [6.415, 7.309, 18.218], [3.928, 5.414, 21.607], [1.15, 7.98, 15.14], [2.682, 1.924, 23.195], [10.611, 5.077, 17.776], [9.958, 10.704, 19.958], [10.3, 7.26, 19.979], [5.503, 5.435, 17.913], [2.967, 1.32, 16.434], [1.534, 3.672, 23.618], [6.457, 5.42, 21.803], [6.04, 10.636, 18.204], [3.938, 5.498, 19.455], [5.352, 7.172, 22.086], [1.208, 5.42, 21.805], [6.796, 7.177, 23.608], [0.998, 10.975, 16.086], [10.585, 3.556, 19.957], [3.941, 8.924, 21.604], [6.456, 1.926, 21.804], [5.34, 3.674, 22.095], [7.436, 1.404, 18.565], [3.487, 8.49, 19.522], [5.299, 7.178, 19.924], [6.798, 10.671, 23.61], [8.463, 0.743, 15.797], [6.467, 8.924, 21.792], [9.93, 9.472, 17.457], [7.935, 1.925, 23.187], [8.126, 3.946, 19.316], [5.352, 10.674, 22.088], [9.308, 8.906, 19.372], [3.978, 3.675, 23.576], [3.851, 2.136, 19.494], [9.179, 5.413, 21.599], [9.454, 5.44, 19.339], [1.545, 7.176, 23.612], [4.897, 8.91, 17.91], [3.986, 10.675, 23.56], [4.71, 1.665, 17.629], [1.208, 1.926, 21.804], [3.927, 1.936, 21.609], [4.418, 5.953, 16.237], [3.806, 7.625, 14.906], [2.684, 5.419, 23.194], [9.229, 3.674, 23.567], [2.759, 3.949, 19.025], [1.219, 8.923, 21.795], [2.665, 6.912, 20.139], [9.192, 8.924, 21.594], [8.961, 2.148, 19.548], [1.361, 9.119, 16.77], [4.928, 10.79, 19.889], [1.544, 10.67, 23.611], [5.876, 7.373, 16.212], [1.936, 9.206, 18.626], [6.478, 3.457, 17.893], [1.652, 4.129, 14.833], [4.742, 8.826, 16.042], [9.868, 11.148, 16.778], [2.389, 5.645, 15.346], [2.839, 5.177, 12.387], [7.347, 9.157, 18.844], [2.056, 7.903, 10.927], [4.731, 2.956, 10.824], [10.698, 4.214, 13.948], [4.888, 4.193, 15.372], [1.845, 3.094, 16.185], [10.001, 2.062, 17.786], [5.308, 9.542, 11.304], [6.102, 10.068, 15.841], [2.929, 3.796, 13.562]]}, "run_times": ["melt and quench of 2 cells with the learned potential PET-MAD, 64 runs (160 atoms): 2,497 to 6,176 s each on 4 vCPUs (AMD EPYC, Intel Xeon).", "r²SCAN relaxation, 125 runs (160 atoms): 102 to 936 s each on 16 vCPUs (AMD EPYC, Intel Xeon).", "HSE06 single point, 4 runs (160 atoms): 386 to 855 s each on 16 vCPUs (AMD EPYC, Intel Xeon)."]}